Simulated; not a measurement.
{"formula": "Y3IrI3", "space_group": "P2_1/m", "property": "plasma frequency and Fermi velocity", "method": {"name": "r²SCAN+rVV10", "program": "The DFT code and BoltzTraP2 26.3.1", "known_error": "In our tests on 28 metals, its plasma frequencies missed the measured ones by 13% in the median and were mostly too high, most of all in the magnets Fe and FeSn, at 1.7 and 2.6 times the measured."}, "notes": ["BoltzTraP2 interpolated the bands from 979 irreducible k-points. The sums over the Fermi surface are at 300 K, without spin–orbit coupling. The plasma frequency is Drude's, unscreened. All electrons are taken to have one mean free path λ, which isn't calculated. Correlations that make electrons heavier are left out."], "structure": {"cell": {"a": 8.707, "b": 4.235, "c": 12.113, "beta": 94.55}, "sites": [["Y", "2e", 0.1012, 0.25, 0.3213], ["Y", "2e", 0.1414, 0.25, 0.87], ["Y", "2e", 0.7434, 0.25, 0.8972], ["Ir", "2e", 0.0516, 0.25, 0.0948], ["I", "2e", 0.1464, 0.25, 0.6056], ["I", "2e", 0.5711, 0.25, 0.1358], ["I", "2e", 0.64, 0.25, 0.6315]], "relaxed_in": "r²SCAN+rVV10", "starting_structure": "a calculated one from the Materials Project"}, "values": {"plasma_frequency_eV": 1.49, "rms_fermi_velocity_1e5_m_per_s": 2.59, "resistivity_times_mean_free_path_1e-16_ohm_m2": 61.0, "lowest_plasma_frequency_eV": 0.35, "highest_plasma_frequency_eV": 2.18, "resistivity_times_mean_free_path_along_best_axis_1e-16_ohm_m2": 29.5, "resistivity_times_mean_free_path_along_worst_axis_1e-16_ohm_m2": 624}, "ground_state": {"method": "r²SCAN+rVV10", "program": "dft", "energy_above_hull_meV_per_atom": 0, "magnetic_order": "none"}, "notes_on_the_results": {"notes": ["The plasma frequency is 2.18 eV along b, 1.34 along a and 0.35 normal to the ab plane, with a root mean square of 1.49. On their own k-mesh, these sums have 0.40 states per eV and atom at the Fermi level.", "The resistivity times λ is 29.5 × 10⁻¹⁶ Ω m² along b, 73.6 along a and 624 normal to the ab plane, with a harmonic mean of 61.0.", "The remaining notes are on the crystal's structure and ground state.", "An estimate puts this formula's other structure higher. It rests on a stored DFT result in the DFT code's r²SCAN, shifted by a fit to the scale of the DFT code's r²SCAN+rVV10. Only the shift depends on a structure that a learned potential relaxed."]}, "run_times": {"this_property": ["r²SCAN+rVV10 single point with band energies, 7 runs (14 atoms, 120 k-points): from 23 s (bands at 52 k-points) to 92 s (bands at 979 k-points) on 16 vCPUs (AMD EPYC), summing to 6.0 min.", "BoltzTraP2, band interpolation and Boltzmann transport, 4 runs (14 atoms, 5 bands): from 2 s (52 irreducible k-points) to 5 s (979 irreducible k-points) on 4 vCPUs (Intel Xeon), summing to 12 s.", "Together these used 97 vCPU-minutes."]}}